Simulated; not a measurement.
{"formula": "VCrFeSi", "space_group": "F-43m", "property": "magnetocrystalline anisotropy and orbital moments", "method": {"name": "r²SCAN with spin–orbit coupling, by second variation with a local stand-in for r²SCAN's exchange–correlation kernel in the spins' response", "program": "dft", "known_error": "We haven't tested its orbital moments against measurements."}, "notes": ["In the calculated order, spins are opposed in all of the Cr–V pairs at 2.45 Å and in all of the Fe–V pairs at 2.45 Å. The real crystal's pattern can be another.", "Orbital moments are means over a site's atoms, within atomic spheres, in second variation, and positive where parallel to the atom's spin.", "The finest k-mesh has 729 points, with 39 empty bands and a smearing of 0.1 eV.", "The remaining notes are on the crystal's structure and ground state.", "r²SCAN puts the magnetic metals Cr, Fe and Co too low in energy beside many of their compounds, so one that has been made can seem unstable, most of all where that element is among its competing phases.", "r²SCAN can give a metal moments that are too large, or that the real one lacks, and can choose the wrong order."], "values": {"anisotropy_constant_MJ_per_m3": null, "spin_magnetisation_T": 0.26, "orbital_moments_μB": {"spins along a": {"V": -0.007, "Cr": 0.012, "Fe": 0.02}}}, "structure": {"cell": {"a": 5.663}, "sites": [["V", "4a", 0, 0, 0], ["Cr", "4c", 0.25, 0.25, 0.25], ["Fe", "4d", 0.75, 0.75, 0.75], ["Si", "4b", 0.5, 0.5, 0.5]], "relaxed_in": "r²SCAN", "starting_structure": "a calculated one from the Open Quantum Materials Database"}, "ground_state": {"method": "r²SCAN", "program": "dft", "energy_above_hull_meV_per_atom": 77, "magnetic_order": "ferrimagnetic"}, "notes_on_the_results": {"notes": ["Spin–orbit coupling is added to the collinear state by second variation. In r²SCAN the spin moments within atomic spheres are V −0.67, Cr 1.07, Fe 0.64 μB.", "The crystal and its order are cubic, so to second order in the coupling no direction is favoured. The fourth-order constant that is left isn't calculated. In a metal it is usually some hundredths of a MJ/m³, but can be much more where an atom has a large orbital moment."]}, "run_times": {"this_property": ["r²SCAN single point with force-theorem magnetic anisotropy (4 atoms, 9×9×9 k-mesh, spin-polarised): 36 s on 4 vCPUs (Intel Xeon)."]}}